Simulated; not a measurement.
{"formula": "MgTi11O20", "space_group": "Cm", "property": "a calculation that gave no result", "of": {"calculation": "a slab", "settings": {"faces": 3, "most_electrons": 3000, "hybrid_electrons": 1200, "states": true, "thickness": 12, "hybrid": true}, "face": "(0 4 1)", "cut": "2 of 2"}, "method": {"name": "a slab, for the crystal as relaxed in r²SCAN+U (U = 1.4 eV on Ti)", "program": "dft"}, "notes": ["The remaining notes are on the crystal's structure and ground state.", "r²SCAN+U can choose the wrong magnetic order, or give one to a crystal that really has none.", "A U can give moments to a compound with one d electron that really has none, as it does the metal SrVO₃, and VO₂, whose ions really pair."], "caution": "Some of these results are doubtful; see the notes after them.", "structure": {"cell": {"a": 7.582, "b": 19.996, "c": 5.304, "beta": 110.71}, "sites": [["Mg", "2a", -0.0064, 0, -0.0109], ["Ti", "2a", 0.4933, 0, 0.0038], ["Ti", "4b", 0.3029, 0.2499, 0.2266], ["Ti", "4b", 0.3251, 0.0942, 0.3398], ["Ti", "4b", 0.3325, 0.4069, 0.3457], ["Ti", "4b", 0.4681, 0.1563, 0.8864], ["Ti", "4b", 0.4669, 0.3443, 0.8829], ["O", "2a", 0.2902, 0, 0.1319], ["O", "2a", 0.7708, 0, 0.1489], ["O", "4b", 0.0137, 0.2503, 0.069], ["O", "4b", 0.0571, 0.4096, 0.2387], ["O", "4b", 0.0503, 0.0899, 0.2307], ["O", "4b", 0.2385, 0.3399, 0.9951], ["O", "4b", 0.251, 0.1605, 0.9911], ["O", "4b", 0.3733, 0.3185, 0.5096], ["O", "4b", 0.3808, 0.1845, 0.5324], ["O", "4b", 0.4189, 0.4328, 0.6901], ["O", "4b", 0.4301, 0.0656, 0.7288]], "relaxed_in": "r²SCAN+U (U = 1.4 eV on Ti)", "starting_structure": "a calculated one from the Materials Project"}, "ground_state": {"method": "r²SCAN+U", "program": "dft", "energy_above_hull_meV_per_atom": 0, "magnetic_order": "antiferromagnetic"}, "notes_on_the_results": {"notes": ["Those differ slightly, which adds to the error of any difference between the runs, and can by itself fail a check.", "The slab of (0 4 1) gave no values. A run needed more time or memory than it was given.", "The remaining notes are on the crystal's structure and ground state.", "An estimate puts this formula's other structure higher. It rests on a stored DFT result in the DFT code's r²SCAN+U+rVV10, shifted by a fit to the scale of the DFT code's r²SCAN+U. Only the shift depends on a structure that a learned potential relaxed."]}, "run_times": {"this_calculation": ["The learned potential PET-OMat, first guess at the structure, which DFT may not use (64 atoms): 11 s on 4 vCPUs (Intel Xeon).", "The learned potential PET-OMat, screening and relaxations of candidate slabs, 6 runs: from 8 s (at most 96 atoms) to 13 min (at most 200 atoms, 13 faces) on 16 vCPUs (AMD EPYC), summing to 18 min.", "r²SCAN+U single point, 10 runs (spin-polarised): from 60 s (64 atoms, 48 k-points) to 38 min (192 atoms, 8 k-points, cell with vacuum) on 16 vCPUs (AMD EPYC), summing to 1.9 h.", "r²SCAN+U single point, 3 runs (spin-polarised, cell with vacuum): from 34 min (192 atoms, 8 k-points) to 89 min (192 atoms, 32 k-points) on 32 vCPUs, summing to 3.0 h.", "r²SCAN+U single point, out of memory, 2 runs (spin-polarised, cell with vacuum): 13 s (320 atoms, 16 k-points) and 29 s (192 atoms, 32 k-points) on 32 vCPUs (AMD EPYC).", "r²SCAN+U relaxation in a fixed cell, with its SCF unconverged (128 atoms, 9 k-points, spin-polarised, cell with vacuum): 56 min on 32 vCPUs (AMD EPYC).", "r²SCAN+U relaxation in a fixed cell, out of memory (128 atoms, 9 k-points, spin-polarised, cell with vacuum): 29 s on 32 vCPUs (AMD EPYC).", "r²SCAN+U relaxation in a fixed cell (128 atoms, 9 k-points, spin-polarised, cell with vacuum, 14 steps): 3.4 h on 32 vCPUs (AMD EPYC).", "r²SCAN+U relaxation in a fixed cell, 2 runs (spin-polarised): 6.2 min (64 atoms, 48 k-points, 7 steps) and 50 min (128 atoms, 9 k-points, cell with vacuum, 10 steps) on 16 vCPUs (AMD EPYC).", "r²SCAN+U relaxation in a fixed cell (192 atoms, 9 k-points, spin-polarised, cell with vacuum, 12 steps): 19 min on 32 vCPUs (AMD EPYC).", "r²SCAN+U single point with band energies, 3 runs (spin-polarised): from 30 s (64 atoms, 12 k-points, bands at 1 k-point) to 22 min (192 atoms, 12 k-points, bands at 17 k-points, cell with vacuum) on 16 vCPUs (AMD EPYC), summing to 23 min.", "HSE06 single point with band energies (64 atoms, 10 k-points, bands at 2 k-points, spin-polarised): 2.8 min on 32 vCPUs (AMD EPYC).", "HSE06 single point, with its SCF unconverged (128 atoms, 6 k-points, spin-polarised, cell with vacuum): 26 min on 32 vCPUs (AMD EPYC).", "HSE06 single point (128 atoms, 6 k-points, spin-polarised, cell with vacuum): 12 h on 32 vCPUs (Intel Xeon).", "Together these used 686 vCPU-hours."]}}